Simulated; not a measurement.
{"formula": "VNi6Cu", "space_group": "P-6m2", "property": "orbital make-up of the electronic states", "method": {"name": "r²SCAN, with Löwdin's projections of the states", "program": "our DFT code", "known_error": "In our tests on 61 crystals, our DFT code and VASP agreed within 0.05 eV on a centre and 1 point on a share nine times in ten, but another choice of orbitals often changes a share by 10 to 60% of itself, and typically moves a centre by 0.1 eV, or by 0.3 for an early metal's d and 0.7 for a metal's p."}, "notes": ["Our DFT code projects the states on free atoms' orbitals, made orthogonal by Löwdin's method, and our own script averages over energy, so counts and shares are approximate.", "A shell's centre is the mean energy of the middle 80% of its filled states, over all its element's atoms, and its marks are the means around their 10% and 90% points. Its count includes its share of the bonds, so a formally empty shell has one too.", "Energies are from the Fermi level, and states are counted down to −12 eV, or −17 for V 3d. A shell may have gaps between its marks, so its centre is a mean and needn't be a level. Weight in a distant band can pull a mark far out, and the centre too.", "Densities of states are of both spins, and are converged to about 5%, except beside narrow peaks and in dips. Those at the Fermi level are averaged over about 0.1 eV, so beside a steep edge they take in its tail.", "The rest of the states lies in shells that aren't named, such as most elements' outer s, or in no orbital, as between the atoms. Most metals' empty p shells aren't projected on, so their neighbours' counts and shares take in part of that weight."], "caution": "The crystal's structure or ground state is in some doubt; see the notes after the results.", "structure": {"cell": {"a": 4.987, "c": 4}, "sites": [["V", "1a", 0, 0, 0], ["Ni", "3j", 0.5004, 0.4996, 0], ["Ni", "3k", 0.8319, 0.1681, 0.5], ["Cu", "1d", "1/3", "2/3", 0.5]], "relaxed_in": "r²SCAN", "starting_structure": "a calculated one from the Alexandria database"}, "values": {"filled_shells": {"V 3d": {"electrons_per_atom": 3.9, "centre_eV": -2.7, "lower_mark_eV": -4.7, "upper_mark_eV": -0.8}, "Ni 3d": {"electrons_per_atom": 8.8, "centre_eV": -2.08, "lower_mark_eV": -4.0, "upper_mark_eV": -0.5}, "Cu 3d": {"electrons_per_atom": 9.7, "centre_eV": -2.99, "lower_mark_eV": -4.4, "upper_mark_eV": -1.1}}, "states_at_the_fermi_level_per_eV_per_atom": 0.8, "mean_states_per_eV_per_atom_in_ranges_from_the_fermi_level": {"−1.5 to 0 eV": 1.81, "−0.3 to 0 eV": 1.11, "0 to 0.3 eV": 0.65, "0 to 1.5 eV": 0.87}, "shares_at_the_fermi_level_percent": {"Ni 3d": 76, "V 3d": 9, "Cu 3d": 4, "the rest": 11}, "states_at_the_fermi_level_per_eV_per_atom_of_its_element": {"V 3d": 0.57, "Ni 3d": 0.81, "Cu 3d": 0.23}}, "ground_state": {"method": "r²SCAN", "program": "our DFT code", "energy_above_hull_meV_per_atom": 67, "magnetic_order": "antiferromagnetic", "kind_of_order_is_decided_in_this_method": false}, "notes_on_the_results": {"notes": ["Within 1.5 eV of the Fermi level the density of states, per eV and atom and averaged over about 0.1 eV, is highest (2.27) at −0.60 eV. Within 1.5 eV of the Fermi level it is lowest (0.56) at the upper end of that range.", "The remaining notes are on the crystal's structure and ground state.", "The magnetic order is undecided, since the lowest states are too close to rank with confidence. DFT often gives a metal weak moments that the real one lacks, so this one's may not be real."]}, "run_times": {"this_property": ["Our DFT code, r²SCAN single point with density of states (16 atoms, 252 k-points, 1,768-point k-mesh for the density of states, spin-polarised): 5.6 min on 16 vCPUs (Intel Xeon)."]}}